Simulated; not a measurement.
{"formula": "C12H12Cl4N2O2Pu", "space_group": "P-1", "property": "effective masses", "method": {"name": "r²SCAN+rVV10 without spin–orbit coupling or phonons, as the bare bands' conductivity masses, averaged over each edge's carriers at 300 K", "program": "The DFT code and BoltzTraP2 26.3.1", "known_error": "We have no test on magnets or on crystals of molecules or on bands as narrow as its electrons' and holes', whose masses depend strongly on the functional, and whose real carriers often hop as small polarons."}, "notes": ["A carrier's mass is the harmonic mean over directions.", "The distance to the next band is the least at one k-point, among the states within 0.1 eV of the edge.", "A density-of-states mass is that of one band with both spins which would hold as many carriers.", "The moments are held in their order, which a real crystal may have lost at 300 K. Another order, even of nearly the same energy, can halve or double a heavy mass.", "Values are capped at 50 mₑ. A heavier mass is only rough, and the interpolation's noise can make it far too light.", "In reality an actinide's 5f bands are much changed by spin–orbit coupling and by correlation, which are left out, so the figures for any edge that is made of them are only a rough guide.", "Coordinates of k are in the reciprocal axes of the conventional cell.", "The remaining notes are on the crystal's structure and ground state.", "A partly filled 5f shell has several states in r²SCAN, and a calculation can end in one that is up to 0.1 eV per atom above the lowest, with another gap and another ranking of the magnetic orders.", "r²SCAN puts the filled 5f levels of plutonium too high and the empty ones too low, so the real gap may be much wider than r²SCAN's.", "r²SCAN+rVV10 can choose the wrong magnetic order, or give one to a crystal that really has none."], "caution": "Some of these results are doubtful; see the notes after them.", "structure": {"cell": {"a": 6.848, "b": 8.126, "c": 8.227, "alpha": 80.94, "beta": 74.99, "gamma": 65.7}, "sites": [["N", "2i", 0.44, 0.3105, 0.7614], ["H", "2i", 0.1045, 0.7751, 0.5366], ["H", "2i", 0.1502, 0.3211, 0.416], ["H", "2i", 0.2654, 0.5284, 0.9113], ["H", "2i", 0.3332, 0.2499, 0.8197], ["H", "2i", 0.3839, 0.9023, 0.3934], ["H", "2i", 0.4686, 0.3233, 0.2171], ["Pu", "1a", 0, 0, 0], ["C", "2i", 0.0999, 0.458, 0.4514], ["C", "2i", 0.2374, 0.7039, 0.4364], ["C", "2i", 0.2589, 0.5399, 0.3838], ["C", "2i", 0.39, 0.7765, 0.3605], ["C", "2i", 0.409, 0.4695, 0.8134], ["C", "2i", 0.4429, 0.452, 0.2588], ["O", "2i", 0.2184, 0.8007, 0.0357], ["Cl", "2i", 0.1577, 0.2011, 0.113], ["Cl", "2i", 0.237, 0.0359, 0.6956]], "relaxed_in": "r²SCAN+rVV10", "starting_structure": "a measured one from the Crystallography Open Database"}, "values": {"electron_mass_mₑ": "over 50", "electron_masses_by_direction_mₑ": {"at 4° from a": "over 50", "at 12° from [01−1]": "over 50", "at 11° from [1−1−1]": "over 50"}, "electron_density_of_states_mass_mₑ": 18, "effective_density_of_conduction_states_at_300_K_per_cm3": 1.8e+21, "conduction_bottom_at": "zone-boundary point k = (0, 0, 0.5)", "distance_to_the_next_conduction_band_of_its_spin_eV": 0.18, "distance_to_the_conduction_bottom_of_the_other_spin_eV": 0.3, "hole_mass_mₑ": 24, "hole_masses_by_direction_mₑ": {"at 7° from [10−1]": 11, "at 12° from [111]": 46, "at 19° from [1−10]": "over 50"}, "hole_density_of_states_mass_mₑ": 10, "effective_density_of_valence_states_at_300_K_per_cm3": 8.1e+20, "valence_top_at": "zone-boundary point k = (0.5, 0, 0.5)", "distance_to_the_next_valence_band_of_its_spin_eV": 0.09, "distance_to_the_valence_top_of_the_other_spin_eV": 0.14}, "ground_state": {"method": "r²SCAN+rVV10", "program": "dft", "energy_above_hull_meV_per_atom": 230, "magnetic_order": "ferromagnetic", "kind_of_order_is_decided_in_this_method": false}, "notes_on_the_results": {"notes": ["Electrons, whose edge lies at the zone-boundary point k = (0, 0, 0.5): 300 mₑ at 4° from a, 1100 at 12° from [01−1] and 3900 at 11° from [1−1−1], with a harmonic mean of 670. Their density-of-states mass, that of one band with both spins which would hold as many carriers as all their valleys do, is 17.5 mₑ. At the edge's own wavevector, the next band of its spin lies 0.18 eV higher. Among the states within 0.1 eV of the edge, that vertical distance is no smaller. The other spin's edge lies about 0.30 eV higher.", "Holes, whose edge lies at the zone-boundary point k = (0.5, 0, 0.5): 11.1 mₑ at 7° from [10−1], 46.3 at 12° from [111] and 87 at 19° from [1−10], with a harmonic mean of 24.4. Their density-of-states mass, that of one band with both spins which would hold as many carriers as all their valleys do, is 10.2 mₑ. At the edge's own wavevector, the next band of its spin lies 0.31 eV lower. Among the states within 0.1 eV of the edge, that vertical distance falls to about 0.09 eV. The other spin's edge lies about 0.14 eV lower.", "HSE06 puts the conduction bottom at zone-boundary point k = (0, 0.5, 0), so the electrons' masses may differ from these.", "HSE06 puts the valence top at zone-boundary point k = (0, 0.5, 0), so the holes' masses may differ from these.", "The gap of these bands, 1.52 eV, is well under HSE06's, 2.56, so their edges may be other states than the real ones, or have other shapes.", "The remaining notes are on the crystal's structure and ground state.", "The ground state's moments on plutonium are the spins alone, without the orbital moments that spin–orbit coupling brings. The real moments on plutonium, and their order, may be quite different, or they may vanish.", "The magnetic order is undecided, since the lowest states are too close to rank with confidence."]}, "run_times": {"this_property": ["r²SCAN+rVV10 single point with band energies, 6 runs (33 atoms, 120 k-points, spin-polarised): from 1.7 min (bands at 32 k-points) to 5.5 min (bands at 320 k-points) on 16 vCPUs, summing to 17 min.", "BoltzTraP2, band interpolation and Boltzmann transport (33 atoms, 9 bands, 353 irreducible k-points): 7 s on 4 vCPUs (AMD EPYC).", "Together these used 4.6 vCPU-hours."]}}